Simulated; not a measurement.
{"formula": "Sc3Zr3FeSb2", "space_group": "P-62m", "property": "magnetic moments under pressure", "method": {"name": "r²SCAN, from cells of slightly less and more volume with the shape and atoms relaxed, at 0 K", "program": "dft", "known_error": "In our tests of r²SCAN on three strongly magnetic metals, the net moment's fall with pressure was within 12% of the measured one in two of them, but three times too small in YFe₂, and in 29 crystals whose d ln m/d ln V was 1 or more, another meta-GGA found no magnetic order in half, and typically differed by a factor of two in the rest."}, "notes": ["The values leave out spin–orbit coupling.", "The remaining notes are on the crystal's structure and ground state.", "r²SCAN puts the magnetic metals Cr, Fe and Co too low in energy beside many of their compounds, so one that has been made can seem unstable, most of all where that element is among its competing phases.", "r²SCAN can give a metal moments that are too large, or that the real one lacks, and can choose the wrong order."], "caution": "Some of these results are doubtful; see the notes after them.", "values": {"log_moment_slope_with_log_volume": 1.01, "hydrostatic_bulk_modulus_GPa": 78.6}, "structure": {"cell": {"a": 7.689, "c": 3.901}, "sites": [["Sc", "3f", 0.4001, 0, 0], ["Zr", "3g", 0.7675, 0, 0.5], ["Fe", "1a", 0, 0, 0], ["Sb", "2d", "1/3", "2/3", 0.5]], "relaxed_in": "r²SCAN", "starting_structure": "a calculated one from the Open Quantum Materials Database"}, "ground_state": {"method": "r²SCAN", "program": "dft", "energy_above_hull_meV_per_atom": 51, "magnetic_order": "ferromagnetic"}, "notes_on_the_results": {"notes": ["With 2% less and more volume (steps of 0.02 in ln V), and the shape and atoms relaxed, in the same magnetic order, the pressure changes by +1.63 and −1.51 GPa, which is a bulk modulus of 78.6 GPa. Each 1% of volume changes a by 0.16% and c by 0.68%.", "The integral of the spin density's size, which is 0.45 μB per atom, changes by −2.02% when squeezed and by +2.00% when stretched, so d ln m/d ln V is 1.01. The net moment changes by +0.034 and −0.063 μB per formula unit.", "Its elastic constants didn't settle whether the structure is mechanically stable, and these results are for it with its symmetry kept."]}, "run_times": {"this_property": ["r²SCAN relaxation in a fixed cell, 5 runs (9 atoms, 637 k-points, spin-polarised): from 29 s (2 steps) to 54 s (4 steps) on 16 vCPUs (AMD EPYC), summing to 3.5 min."]}}